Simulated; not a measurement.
{"formula": "FePd4Zn", "space_group": "P4/mmm", "property": "Bader charges", "method": {"name": "r²SCAN, with Bader's analysis of the density", "program": "our DFT code", "known_error": "In our tests on over 100 crystals, our DFT code's and VASP's mean charges of an element differed by 0.01 e in the median, and by about 0.3 e at most, in perchlorates, where our DFT code's match a calculation with all the electrons."}, "notes": ["Sites are numbered by element in the order of the structure's list, and are given only where an element's atoms differ by 0.05 e or more.", "A Bader charge is not an oxidation state: in a salt it's usually smaller, and in an alloy it also counts how the atoms share the space.", "Our own script averages the atoms' charges, and gives any maximum of the density on a bond between two like atoms of a non-metal or metalloid to those atoms.", "Electrons between the atoms, as in an electride, count as an atom's unless the density has a maximum there.", "The remaining notes are on the crystal's structure and ground state.", "r²SCAN puts the magnetic metals Cr, Fe and Co too low in energy beside many of their compounds, so one that has been made can seem unstable, most of all where that element is among its competing phases.", "r²SCAN can give a metal moments that are too large, or that the real one lacks, and can choose the wrong order."], "caution": "The crystal's structure or ground state is in some doubt; see the notes after the results.", "structure": {"cell": {"a": 2.896, "c": 10.226}, "sites": [["Fe", "1a", 0, 0, 0], ["Pd", "2g", 0, 0, 0.3452], ["Pd", "2h", 0.5, 0.5, 0.1548], ["Zn", "1d", 0.5, 0.5, 0.5]], "relaxed_in": "r²SCAN", "starting_structure": "a calculated one from the Alexandria database"}, "values": {"mean_charges_e": {"Fe": 0.78, "Pd": -0.32, "Zn": 0.52}, "charges_of_unlike_sites_e": {"Pd1": -0.28, "Pd2": -0.37}, "mean_basin_volumes_Å3": {"Fe": 10.3, "Pd": 16.2, "Zn": 10.7}}, "ground_state": {"method": "r²SCAN", "program": "our DFT code", "energy_above_hull_meV_per_atom": 11, "magnetic_order": "antiferromagnetic", "kind_of_order_is_decided_in_this_method": false}, "notes_on_the_results": {"notes": ["The remaining notes are on the crystal's structure and ground state.", "The magnetic order is undecided, since the lowest states are too close to rank with confidence."]}, "run_times": {"this_property": ["Our DFT code, r²SCAN single point with Bader charges (12 atoms, 576 k-points, spin-polarised): 24 s on 16 vCPUs (AMD EPYC)."]}}